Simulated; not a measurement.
{"formula": "AgSc5S8", "space_group": "F-43m", "property": "large polarons", "method": {"name": "r²SCAN, by Fröhlich's model and Feynman's solution of it, from the band masses, the Born charges and the vibrations at Γ", "program": "dft", "known_error": "In our tests on six simple semiconductors and halides, the electrons' coupling lay within 20% of the value that follows from measurements in five (listed by Devreese, arXiv:cond-mat/0004497) and was half of it in CuCl (whose measured phonon we took from memory), and holes, edges of d or f bands and compounds of Pb, Bi or Po weren't tested."}, "notes": ["Masses are in electron masses, at the polar phonons' energy from each band edge, and α is the Fröhlich coupling. The model leaves out short-range forces, which can trap a carrier whatever its α.", "The remaining notes are on the crystal's structure and ground state.", "r²SCAN puts Cu's and Ag's filled d levels too high, so such a compound's gap is typically 0.6 to 1.1 eV too narrow, and can close."], "structure": {"cell": {"a": 10.731}, "sites": [["Ag", "4a", 0, 0, 0], ["Sc", "4c", 0.25, 0.25, 0.25], ["Sc", "16e", 0.6299, 0.6299, 0.6299], ["S", "16e", 0.3828, 0.3828, 0.3828], ["S", "16e", 0.8654, 0.8654, 0.8654]], "relaxed_in": "r²SCAN", "starting_structure": "a calculated one from the Alexandria database"}, "values": {"electron_frohlich_coupling": 1.2, "electron_polaron_binding_meV": 54, "electron_polaron_mass_m_e": 0.95, "hole_frohlich_coupling": 1.84, "hole_polaron_binding_meV": 84, "hole_polaron_mass_m_e": null, "mean_longitudinal_polar_phonon_meV": 44}, "ground_state": {"method": "r²SCAN", "program": "dft", "energy_above_hull_meV_per_atom": 31, "magnetic_order": "none"}, "notes_on_the_results": {"notes": ["ε∞ is 6.62 and ε₀ is 13.9, and 1/ε∞ − 1/ε₀, as a mean over directions, is 0.0789. The longitudinal polar modes that screen most lie between 33 and 50 meV.", "Electrons, at Γ: the conductivity mass is 0.77, and α uses ⟨√m⟩² = 0.74, over 2 bands. Summed over the polar modes, α is 1.20, and with a mean phonon of 44 meV the length √(ħ/2mω) is 10.7 Å. The polaron is bound by 54.1 meV, and its mass is 0.95. By direction and band, the masses run from about 0.47 to 1.4 or more, so one mass stands for them only roughly.", "Holes, at Γ: the conductivity mass is 1.6, and α uses ⟨√m⟩² = 1.8, over 3 bands. Summed over the polar modes, α is 1.84, and with a mean phonon of 44 meV the length √(ħ/2mω) is 7.0 Å. The polaron is bound by 83.9 meV, and its mass is 2.3. The bands' mixing, which is left out, would make the polaron heavier. By direction and band, the masses run from about 0.35 to 6.6 or more, so one mass stands for them only roughly. The band is no ellipsoid, and by a rough estimate its warping could change the polaron's mass by over a fifth. So the polaron's mass counts as no value.", "Each band within 0.12 eV of an edge is calculated out to 0.4 Å⁻¹ from it, and interpolated smoothly between the calculated directions. The conductivity mass is from the carriers' mean squared speed in those bands, by Boltzmann's weights. Their kT is set to two fifths of the phonons' energy, so that a parabolic band's current would be carried at that energy.", "For the coupling and the range of masses, a band is taken as a parabola in each direction, which understates α and the polaron's mass where it flattens further out. Where it doesn't reach the phonons' energy, the parabola is fitted where it comes nearest to that, and is rough. In the coupling, a split-off band counts by its Boltzmann factor at 300 K, or is left out if it's over 0.04 eV away and flat in some direction. A polaron's mass is the conductivity mass times the factor that Feynman's whole solution gives for the ellipsoid that best fits its band."]}, "run_times": {"this_property": ["r²SCAN DFPT Γ-point phonons, permittivity and Born charges with their ground state (14 atoms, 4×4×4 k-mesh, further k-points of its own for the field's response): 29 s on 16 vCPUs (AMD EPYC).", "r²SCAN single point with band energies (14 atoms, 3×3×3 k-mesh, bands at 49 k-points): 33 s on 4 vCPUs (Intel Xeon).", "Together these used 9.9 vCPU-minutes."]}}